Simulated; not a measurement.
{"formula": "Re4Si7", "space_group": "Cm", "property": "a calculation that gave no result", "of": "relaxed structure and ground state", "method": {"name": "r²SCAN", "program": "ABINIT 10.8.3", "in_general": "The crystal is relaxed with density functional theory in ABINIT, a plane-wave PAW code, using r²SCAN, a meta-GGA functional, with spin. DFT starts from a learned potential's guess (PET-MAD or PET-OMat) where that lies near the starting structure, and from the starting structure too where the guess goes far. A few collinear magnetic orders are tried wherever a moment survives, and the relaxation keeps the starting symmetry unless such an order lowers it. All this is at 0 K, for perfectly ordered crystals, without zero-point energy, spin–orbit coupling, a Hubbard U or long-range dispersion forces. ABINIT's PAW files are the JTH set, which was made with PBE.", "caveats": ["The semiconductor called ReSi₂ lacks an eighth of that Si. This is Re₄Si₇, with those vacancies ordered."]}, "notes": ["Its times may leave out other runs that it had begun."], "structure": {"relaxed_in": null, "starting_structure": "a calculated one from the Materials Project", "before_relaxation": {"space_group": "Cm", "cell": {"a": 23.299, "b": 3.159, "c": 8.344, "beta": 92.85}, "sites": [["Re", "2a", 0, 0, 0], ["Re", "2a", 0.1162, 0, 0.8603], ["Re", "2a", 0.2461, 0, 0.7404], ["Re", "2a", 0.3714, 0, 0.6063], ["Re", "2a", 0.4967, 0, 0.479], ["Re", "2a", 0.6219, 0, 0.3702], ["Re", "2a", 0.746, 0, 0.2569], ["Re", "2a", 0.8705, 0, 0.114], ["Si", "2a", 0.0378, 0, 0.2848], ["Si", "2a", 0.0777, 0, 0.5751], ["Si", "2a", 0.1742, 0, 0.1253], ["Si", "2a", 0.2032, 0, 0.4507], ["Si", "2a", 0.3285, 0, 0.3119], ["Si", "2a", 0.3433, 0, 0.8905], ["Si", "2a", 0.4525, 0, 0.1844], ["Si", "2a", 0.5306, 0, 0.7798], ["Si", "2a", 0.5824, 0, 0.0745], ["Si", "2a", 0.6639, 0, 0.6784], ["Si", "2a", 0.7619, 0, 0.9712], ["Si", "2a", 0.7896, 0, 0.5455], ["Si", "2a", 0.9153, 0, 0.4139], ["Si", "2a", 0.9261, 0, 0.7871]]}}, "notes_on_the_results": {"notes": ["Our own script stopped ABINIT's run of band energies, because its log had been silent for 30 minutes. But ABINIT logs only the first k-point of such a run, so it was probably still working. That is listed as an error, though the stop was ours."]}, "run_times": {"this_calculation": ["The learned potential PET-MAD, first guess at the structure, which DFT may not use (22 atoms): 14 s on 4 vCPUs (AMD EPYC).", "ABINIT, r²SCAN single point, 4 runs (22 atoms): from 8.1 min (80 k-points, light settings) to 37 min (225 k-points) on 16 vCPUs, summing to 83 min.", "The learned potential PET-OMat, finite-difference Hessian to precondition DFT's relaxation, 2 runs (22 atoms): 12 to 13 s each on 4 vCPUs (AMD EPYC).", "ABINIT, r²SCAN relaxation, 2 runs (22 atoms): 17 min (60 k-points, 2 steps) and 20 min (40 k-points, 3 steps) on 16 vCPUs (AMD EPYC).", "ABINIT, r²SCAN single point with band energies, unfinished (22 atoms, 225 k-points): 57 min on 16 vCPUs (AMD EPYC).", "Together these used 47 vCPU-hours."]}}